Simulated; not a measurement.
{"formula": "LiTlSnS2", "space_group": "C2/m", "property": "refractive index and optical absorption", "method": {"name": "r²SCAN+rVV10 by independent particles, moved to HSE06's gap, without excitons, local fields, phonons or spin–orbit coupling", "program": "dft", "known_error": "In our tests on 54 crystals with direct gaps over 1.2 eV, it missed the refractive index measured below the gap by 3% on average, while Abbe numbers were about a quarter too high, and absorption near the edge was often only half the measured."}, "notes": ["Local fields would lower the index and the absorption most for light polarised perpendicular to its layers. In our tests on four layered semiconductors, that index less the one within the layers was 0.2 to 0.6 too high, so a large birefringence may be half the real one, and a small one many times too small or of the wrong sign. If p, d or f levels of Tl form a band edge, spin–orbit coupling mixes them, which can shrink the spread between polarisations.", "Coordinates of k are in the reciprocal axes of the conventional cell.", "The remaining notes are on the crystal's structure and ground state.", "Without spin–orbit coupling, a narrow gap in r²SCAN+rVV10 of a compound of Sb, Te, Hg or Tl can be too wide as well as too narrow.", "With spin–orbit coupling a gap in r²SCAN+rVV10 is usually too narrow, so it needn't be nearer the real one than the gap without."], "caution": "Some of these results are doubtful; see the notes after them.", "values": {"refractive_index_at_long_wavelengths": 2.98, "electronic_permittivity": 8.89, "refractive_index_at_589_nm": 3.56, "refractive_index_at_589_nm_by_polarisation": {"perpendicular to the bc plane": 3.32, "along b": 3.47, "along c": 3.87}, "birefringence_at_long_wavelengths": 0.33, "birefringence_at_589_nm": 0.542, "abbe_number": null, "onset_of_direct_absorption_at_1_per_μm_eV": 0.94, "onset_above_band_gap_eV": 0.02, "onset_of_direct_absorption_at_10_per_μm_eV": 2.04, "direct_absorption_at_589_nm_per_μm": 12, "efficiency_of_an_ideal_solar_cell_0.5_μm_thick_by_direct_absorption_percent": 28.3}, "structure": {"cell": {"a": 14.47, "b": 3.909, "c": 8.91, "beta": 103.89}, "sites": [["Li", "4i", 0.2023, 0, 0.4094], ["Tl", "4i", 0.1375, 0, 0.7508], ["Sn", "4i", 0.4403, 0, 0.8145], ["S", "4i", 0.1649, 0, 0.1305], ["S", "4i", 0.3707, 0, 0.5232]], "relaxed_in": "r²SCAN+rVV10", "starting_structure": "a calculated one from the Alexandria database"}, "ground_state": {"method": "r²SCAN+rVV10", "program": "dft", "energy_above_hull_meV_per_atom": 59, "magnetic_order": "none"}, "notes_on_the_results": {"notes": ["Every transition is moved up by 0.18 eV, which makes the least direct gap 0.93 eV, as in HSE06. That is also its band gap, to within 0.02 eV.", "The transition across r²SCAN+rVV10's least direct gap, at a point near k = (0.1, 0, −0.47), is allowed: its Kane energy 2|p|²/m is 1.84 eV, as a mean over polarisations.", "Some polarisation reaches 1 per μm at 0.93 eV, and at 1.73 eV all of them do, a spread of 0.79 eV. The first polarisation lies at 37° from c and the last along b, 90° apart.", "Up to 8 eV, the mean ε₂, smoothed by 0.1 eV, has a peak of 11 at 4.4 eV.", "Light of 589 nm lies above the direct gap, so the index there is the real part of a complex one, which we haven't tested and which can change fast with the wavelength. The mean index doesn't rise from 656 nm to 486, where it is 3.45 and 3.36, so it has no Abbe number.", "Sunlight (AM1.5G) offers 52.0 mA/cm² above the band gap of 0.92 eV, of which a film 500 nm thick on a mirror, with no reflection at its front, absorbs 48.4. With only the radiative loss of a perfect absorber with that gap, a film's efficiency would be 28.3%.", "Spin–orbit coupling, which is left out, narrows the least direct gap by 0.09 eV, and may move the onsets by as much.", "The onsets share the error of HSE06's gap. In our tests on 27 semiconductors to which it gave under 1 eV, HSE06 missed the measured gap by 0.2 eV on average."]}, "run_times": {"this_property": ["HSE06 single point with band energies (10 atoms, 60 k-points, bands at 5 k-points): 21 s on 16 vCPUs (Intel Xeon).", "r²SCAN+rVV10 single point with independent-particle optics (10 atoms, 144 k-points, 88 bands, k·p interpolation between the k-points): 48 s on 4 vCPUs (Intel Xeon).", "r²SCAN+rVV10 single point with independent-particle optics (10 atoms, 144 k-points, 1 k-point for the optics, 16 empty bands): 28 s on 4 vCPUs (Intel Xeon).", "Together these used 11 vCPU-minutes."]}}